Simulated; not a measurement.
{"step": "Ru(C2H5)Cp(CO)2* → RuCp(CO)2* + C2H5*", "covered_by": "(Cp)*, 3 in the cell, or 1.9 a nm²", "abbreviations": {"Cp": "cyclopentadienyl, C5H5"}, "face": "Ru(0001)", "about": "Part of a network of reactions for the thermal atomic layer deposition of Ru on itself. The slab was cut from the crystal at rev-vdW-DF2's lattice (a = 2.711, c = 4.276 Å), and is 6.4 Å thick, with its lowest 50% of atoms held. In rev-vdW-DF2's tests of this slab with Cl, CO and an adatom, a finer k-mesh than the energies' moved an energy of adsorption by up to 0.01 eV (0.5%), a wider cell (where the site was the same) by 0.01 eV (0.6%), and more held layers by 0.07 eV (3.3%), where the percentages are of those energies' mean size.", "method": "Plane-wave PAW DFT in our DFT code. rev-vdW-DF2 made the structures and vibrations, from starts that learned potentials proposed, and r²SCAN+rVV10, optB88-vdW and RPBE are single points on those structures. optB88-vdW is close kin to rev-vdW-DF2, so their agreement shows little. RPBE has no dispersion, so it binds large fragments too weakly, to the slab and to each other. A star marks what is adsorbed. Energies are electronic, with no zero-point energy unless they say so. PET-MAD ran with D3 dispersion. The slab is Ru100, with its lowest 50 atoms held, in a cell of 1.59 nm² by 25 Å, with a dipole correction. Its k-mesh is 2×2 shifted for structures and 3×3 shifted for energies, which are extrapolated from a Gaussian smearing of 0.2 eV. Each energy had a search for lower electronic states. rev-vdW-DF2's also tested for a magnet, and the other methods have spin only where it found one. In a bond or a structure the slab's atoms are marked (s) and the layer's (l), and z is from the slab's highest atom under the layer alone. Atoms count as bonded within 1.22 times the sum of their covalent radii plus 0.1 Å, and hollows of different stacking aren't told apart. Wavenumbers are with the slab held still, so by the reduced mass the stretch of a bond to one of its atoms is too low, by up to about half where that atom is much the lighter. The layer is held still too, so the stretch of a heavy atom's bond to one of its light atoms can be several times too low. The layer's copies are spectators, and whatever the equation names is added to them. Every structure has that same count, which stay whole on the slab but are arranged anew, and its energy is taken against the layer alone, as its own search arranged it, which needn't be the lowest way. What is added can squeeze the spectators into the rest of a small cell, which can cost more than on a wide face at this coverage. Only a metal atom that is added, bare or in a complex, may bond to spectators, and not if one of its ligands is their like. Any other bond to one counts as another species, and so as another step. Whether such a layer would form, or last at a process's temperature, isn't tested here. Each reactant and product is at its lowest found, in a cell of its own with the whole layer. But Ru(C2H5)Cp(CO)2* was sought by landing the free molecule, so a lower form may lie behind a barrier. A path may pass through such a form, and the values still count from the given one.", "the_layer_alone_in_rev-vdW-DF2": {"copies_by_their_bonds": {"C to 1 Ru (×5)": 3}}, "search": "The learned potential PET-MAD began 18 scans and 40 guesses with the bonds half made, tried tops in 80 further arrangements of the spectators, and refined the lowest. DFT tried 2 of its lowest paths, and a lower one may exist. Moves between sites, of the spectators too, are taken to be faster than the step.", "known_errors": ["Against 15 barriers of small molecules on Ru, Rh, Ir and NiAl, derived from measurements (three are those of functionals that match molecular beams, one of them RPBE), the mean absolute error was 0.41 eV (46% of the mean size) in rev-vdW-DF2, 0.50 (55%) in r²SCAN+rVV10, 0.35 (39%) in optB88-vdW and 0.16 (18%) in RPBE. On average rev-vdW-DF2 put the 7 from the gas 0.56 eV (77%) too low, the 5 splittings on the surface 0.29 eV (31%) too low and the 3 recombinations 0.28 eV (22%) too high. In rev-vdW-DF2, 29 differences between them of over 0.2 eV (0.87 on average) were 58% off, and 86% had the right sign. So rev-vdW-DF2 missed our pass mark (0.2 eV and 25%, with differences under 50% off and 85% right in sign). RPBE met it. Trends between faces are barely tested. No measured case had a halogen, a precursor or a large ligand, or was on Mo or a silicide.", "In all 26 whole reactions that were checked against tabulated enthalpies (of metal halides, carbonyls and RuO₄), all four methods put the way from the gaseous precursor to the film too far uphill, by a mean 1.6 to 1.9 eV a molecule (47% to 57% of the mean size). Their spread doesn't show this error, and how it's shared among the steps is unknown.", "That check is of clean faces. Among spectators only two values were checked, water's binding among O on Ru and CO's barrier to burning among O on Rh (with 0.44 of a layer, against the measured 0.5), and the mean absolute error was 0.18 eV (20% of the mean size) in rev-vdW-DF2, 0.33 (37%) in r²SCAN+rVV10, 0.18 (21%) in optB88-vdW and 0.27 (30%) in RPBE. These are too few for a pass.", "A lower arrangement may exist. A fragment that is no step's reactant has seldom had such a start.", "Of 161 random states and tops on covered faces, a search twice as long from another seed found one lower by over 0.1 eV for 29 (18%), by 1.12 eV at most, and only a higher one for 25. It found one for 1 of the 2 that had none.", "In 14 random cases with no spin in the narrower cells, VASP's r²SCAN+rVV10 gave the saddles' heights over their two ends within 0.008 eV of this program's on average (1.0% of their mean size), and 0.04 eV at worst."], "outcome": "The top is a saddle that was converged on DFT's forces, with a negative curvature along its mode. DFT relaxations from its two sides gave the structures before and after it. Those could stop at 0.05 eV/Å, so either may be a shelf and no true minimum.", "top_above_the_reactants_eV": {"covered": {"rev-vdW-DF2": 0.7, "r²SCAN+rVV10": 0.67, "optB88-vdW": 0.75, "RPBE": 0.98, "range": "0.31 eV, 40% of their mean size (0.08 eV without RPBE)"}, "clean": {"rev-vdW-DF2": 0.44, "r²SCAN+rVV10": 0.4, "optB88-vdW": 0.49, "RPBE": 0.65}}, "top_above_the_free_molecule_eV": {"covered": {"rev-vdW-DF2": -2.1, "r²SCAN+rVV10": -2.64, "optB88-vdW": -1.95, "RPBE": 1.15, "range": "3.79 eV, 193% of their mean size (0.69 eV without RPBE)", "signs": "differ, but only by RPBE's"}, "clean": {"rev-vdW-DF2": -2.37, "r²SCAN+rVV10": -2.91, "optB88-vdW": -2.15, "RPBE": 0.31}}, "rise_of_the_top_from_the_clean_face_eV": {"rev-vdW-DF2": 0.27, "r²SCAN+rVV10": 0.27, "optB88-vdW": 0.2, "RPBE": 0.84, "range": "0.64 eV, 162% of their mean size (0.07 eV without RPBE)", "signs": "agree"}, "entrance": "PET-MAD pressed the molecule through the layer onto the slab and lifted it off in several ways, and DFT relaxed only the highest point of the lowest one or two, with the height of its centre held and springs that keep its bonds from stretching far, which can raise it. A point whose layer then moved by over 0.8 Å is passed over, so the easiest way in may be lower. It lay 4.1 Å from the slab, and at -0.32 eV against the free molecule in rev-vdW-DF2. So no clear barrier over the gas was seen, but the potential may hide one further in.", "rates": {"about": "By transition-state theory, at kT/h over the highest in free energy of the top and the two sides, with no tunnelling, diffusion or count of equivalent paths. Where two fragments meet, a constant is per site, and is to be multiplied by both coverages. The adsorbate's atoms vibrate harmonically on a rigid slab, with imaginary modes and those under 50 cm⁻¹ raised to that, which understates the entropy of what is loosely bound. They leave out the layer's own vibrations and the entropy of its arrangements. The products apart have no energy here, so no rise to them is counted.", "°C": [200, 300, 400], "forward": {"rev-vdW-DF2_zero_point_change_to_the_top_eV": -0.09, "rev-vdW-DF2_prefactor_over_the_top_at_300_°C_per_s": "3.1e+12", "log10_rate_constant_per_s": {"rev-vdW-DF2": [5.9, 7.1, 8.0], "r²SCAN+rVV10": [6.3, 7.4, 8.2], "optB88-vdW": [5.4, 6.7, 7.6], "RPBE": [3.0, 4.7, 5.9], "range": [3.3, 2.7, 2.3], "range_without_RPBE": [0.9, 0.7, 0.6]}}, "from_the_gas": {"about": "Of an ideal gas that is trapped at every collision, and then either leaves or takes this step, on 15 sites a nm². It assumes a free way to where the path begins, which may be a ready hole in the layer, so the real chance may be orders of magnitude lower.", "collisions_per_site_and_s_at_10_Pa": [5100.0, 4600.0, 4300.0], "log10_chance_per_collision_if_the_way_in_is_free": {"rev-vdW-DF2": [0.0, 0.0, 0.0], "r²SCAN+rVV10": [0.0, 0.0, 0.0], "optB88-vdW": [0.0, 0.0, 0.0], "RPBE": [-18.7, -16.7, -15.2], "range": [18.7, 16.7, 15.2], "range_without_RPBE": [0.0, 0.0, 0.0]}}}, "in_rev-vdW-DF2": {"apart": {"Ru(C2H5)Cp(CO)2*": "Ru to 3 Ru; C to 3 Ru (×2); O to 1 Ru (×2)", "C2H5*": "C to 3 Ru; H to 1 Ru (×2)"}, "along_the_path": {"before": {"eV_against_the_top_on_the_structures_mesh": -0.71, "parting_Ru1–C2_Å": 2.23, "bonded": "Ru to 3 Ru; C to 3 Ru (×2); O to 1 Ru (×2)"}, "top": {"eV_against_the_top_on_the_structures_mesh": 0.0, "parting_Ru1–C2_Å": 2.54, "bonded": "Ru to 3 Ru; C to 1 Ru; C to 3 Ru; O to 1 Ru (×2); C to 2 Ru"}, "after": {"eV_against_the_top_on_the_structures_mesh": -1.14, "parting_Ru1–C2_Å": 3.56, "bonded": "Ru to 3 Ru; C to 2 Ru; H to 1 Ru; C to 3 Ru (×2); O to 1 Ru (×2)"}}, "at_the_top": {"bonds_to_the_slab_Å": {"Ru1–Ru(s)": [2.74, 2.76, 2.83], "C2–Ru(s)": [2.33], "C19–Ru(s)": [2.07, 2.15, 2.17], "O20–Ru(s)": [2.15], "C21–Ru(s)": [1.97, 2.24], "O22–Ru(s)": [2.24]}, "own_bonds_Å": {"Ru1–C2": 2.54, "C2–H4": 1.16, "C2–C5": 1.52, "Ru1–C9": 2.27, "Ru1–C11": 2.27, "C9–C11": 1.42, "Ru1–C13": 2.24, "C11–C13": 1.43, "Ru1–C15": 2.24, "C13–C15": 1.43, "Ru1–C17": 2.25, "C9–C17": 1.43, "C15–C17": 1.43, "Ru1–C19": 2.03, "C19–O20": 1.28, "Ru1–C21": 2.04, "C21–O22": 1.26}, "bader_charge_e": -1.19, "bader_charges_e": {"Ru1": 0.64, "C2": -0.22, "C5": 0.04, "C9": -0.09, "C11": -0.09, "C13": -0.1, "C15": -0.1, "C17": -0.11, "C19": 0.28, "O20": -1.07, "C21": 0.39, "O22": -1.11}, "work_function_eV": {"the_layer_alone": 3.97, "with_it": 3.66}, "wavenumbers_cm-1": "341i 60 67 75 96 120 140 142 157 187 220 248 267 289 307 313 320 329 341 348 376 419 436 466 516 558 565 585 776 800 801 809 812 833 865 883 943 988 997 999 1042 1044 1090 1103 1160 1245 1289 1303 1333 1340 1350 1401 1404 1409 1416 1428 2206 2909 2988 3016 3026 3108 3130 3138 3143 3151", "to_the_nearest_spectators_Å": ["H7–H(l) 2.07", "O20–H(l) 2.12", "O22–H(l) 2.56"], "structure_Å": "Ru1 0.00 0.00 2.33; C2 -2.32 1.03 2.42; H3 -2.57 0.13 2.99; H4 -3.23 1.11 1.71; C5 -2.28 2.28 3.28; H6 -2.17 3.19 2.69; H7 -3.21 2.35 3.88; H8 -1.44 2.27 3.99; C9 0.28 -1.43 4.07; H10 -0.28 -2.36 4.14; C11 -0.12 -0.17 4.58; H12 -1.04 0.03 5.13; C13 0.87 0.80 4.23; H14 0.85 1.86 4.46; C15 1.91 0.12 3.50; H16 2.79 0.58 3.07; C17 1.53 -1.25 3.39; H18 2.09 -2.03 2.86; C19 0.11 1.81 1.42; O20 0.16 2.95 2.00; C21 -1.32 -1.35 1.54; O22 -2.35 -1.84 2.07; Ru(s) -1.48 0.98 0.24; Ru(s) -0.09 -1.49 0.00; Ru(s) 1.31 0.91 -0.01; Ru(s) -0.12 3.36 -0.09; Ru(s) -2.86 -1.45 -0.08; H(l) -4.72 2.83 2.55; H(l) 1.82 4.19 2.42; H(l) -4.80 -1.27 2.51"}}, "notes": ["In RPBE the reactant lies above the free molecule at this structure, so barriers and rates from that state mean little there."], "run_times": ["a search for a fragment's layers with the learned potential PET-MAD (180 atoms): 3,117 s on 16 vCPUs (AMD EPYC).", "anneals by molecular dynamics, and relaxations with a learned potential, and not DFT (130 atoms): 112 s on one shared H100.", "relaxations with a learned potential, and not DFT (130 atoms): 1 s on one shared H100.", "rev-vdW-DF2 relaxation of a slab in our DFT code, 4 runs (130 atoms): 353 to 556 s each on 16 vCPUs (AMD EPYC).", "rev-vdW-DF2 single point on a slab in our DFT code, with a search for lower electronic states, 3 runs (130 to 152 atoms): 96 to 2,147 s each on 16 vCPUs (AMD EPYC).", "a search for a fragment's poses with the learned potential PET-MAD (122 atoms): 853 s on 16 vCPUs (AMD EPYC).", "a search for a step's saddles with the learned potential PET-MAD, 2 runs (122 to 152 atoms): 1,216 to 3,636 s each on 16 vCPUs (AMD EPYC).", "a search for a fragment's poses among spectators with the learned potential PET-MAD (152 atoms): 1,882 s on 16 vCPUs (AMD EPYC).", "rev-vdW-DF2 search for a saddle and its ends in our DFT code, with the learned potential PET-MAD choosing the steps (152 atoms): 3,401 s on 16 vCPUs (Intel Xeon).", "r²SCAN+rVV10 single point on a slab in our DFT code, with a search for lower electronic states, 2 runs (130 to 152 atoms): 524 to 556 s each on 16 vCPUs (Intel Xeon).", "optB88-vdW single point on a slab in our DFT code, with a search for lower electronic states, 2 runs (130 to 152 atoms): 99 to 154 s each on 16 vCPUs (AMD EPYC).", "RPBE single point on a slab in our DFT code, with a search for lower electronic states, 2 runs (130 to 152 atoms): 92 to 194 s each on 16 vCPUs (AMD EPYC, Intel Xeon).", "rev-vdW-DF2 force constants of an adsorbate by finite differences in our DFT code, 4 runs (152 atoms): 1,822 to 2,740 s each on 16 vCPUs (AMD EPYC, Intel Xeon)."]}